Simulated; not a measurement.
{"formula": "Li3MnSiO4(CO3)", "space_group": "P2_1/m", "property": "Bader charges", "method": {"name": "r²SCAN+U (U = 1.7 eV on Mn), with Bader's analysis of the density", "program": "our DFT code", "known_error": "In our tests on over 100 crystals, our DFT code's and VASP's mean charges of an element differed by 0.01 e in the median, and by about 0.3 e at most, in perchlorates, where our DFT code's match a calculation with all the electrons."}, "notes": ["Sites are numbered by element in the order of the structure's list, and are given only where an element's atoms differ by 0.05 e or more.", "A Bader charge is not an oxidation state: in a salt it's usually smaller, and in an alloy it also counts how the atoms share the space.", "Our own script averages the atoms' charges, and gives any maximum of the density on a bond between two like atoms of a non-metal or metalloid to those atoms.", "The remaining notes are on the crystal's structure and ground state.", "In our tests on oxides, the gap in r²SCAN with a U missed measured ones by 0.5 eV on average, and was about as often too wide as too narrow.", "r²SCAN+U can choose the wrong magnetic order, or give one to a crystal that really has none."], "structure": {"cell": {"a": 4.966, "b": 6.214, "c": 8.452, "beta": 93.94}, "sites": [["Li", "2e", 0.2257, 0.25, 0.1169], ["Li", "4f", 0.2565, 0.5287, 0.7216], ["Mn", "2e", 0.8085, 0.25, 0.6691], ["Si", "2e", 0.2827, 0.25, 0.4228], ["C", "2e", 0.7139, 0.25, 0.9676], ["O", "2e", 0.1735, 0.25, 0.5986], ["O", "2e", 0.5465, 0.25, 0.8413], ["O", "2e", 0.6102, 0.25, 0.439], ["O", "2e", 0.6195, 0.25, 0.1052], ["O", "2e", 0.9649, 0.25, 0.9474], ["O", "4f", 0.166, 0.0522, 0.3094]], "relaxed_in": "r²SCAN+U (U = 1.7 eV on Mn)", "starting_structure": "a calculated one from the Materials Project"}, "values": {"mean_charges_e": {"Li": 0.91, "Mn": 1.88, "Si": 3.31, "C": 2.35, "O": -1.47}, "charges_of_unlike_sites_e": {"O1": -1.57, "O2": -1.27, "O3": -1.62, "O4": -1.39, "O5": -1.34, "O6": -1.54}, "mean_basin_volumes_Å3": {"Li": 3.3, "Mn": 8.2, "Si": 2.8, "C": 3.4, "O": 15.1}}, "ground_state": {"method": "r²SCAN+U", "program": "our DFT code", "energy_above_hull_meV_per_atom": 42, "magnetic_order": "antiferromagnetic"}, "run_times": {"this_property": ["Our DFT code, r²SCAN+U single point with Bader charges (52 atoms, 80 k-points, spin-polarised): 96 s on 16 vCPUs (Intel Xeon)."]}}